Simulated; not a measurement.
{"formula": "CdGaSbSe", "space_group": "R3m", "property": "point defect", "of": {"defect": "Sb on Se's site"}, "method": {"name": "r²SCAN+rVV10 supercell at one k-point, searched from several starting structures in PBEsol, corrected for its size, and set against HSE06's band edges", "program": "VASP 6.6.1, with our DFT code for the band edges and the permittivity, and pydefect 0.10.1 for the correction"}, "notes": ["Charges from +1 to −1 were calculated, in a supercell of 48 atoms whose images lie 11.4 Å apart. There, at one mean-value k-point, away from Γ, VASP relaxed eight defect structures with PBEsol, and then, with r²SCAN+rVV10, the best at each charge that the defect held. A relaxation stops, often at its first step in the second functional, once it is predicted to gain under 4 meV more in the first or 8 meV in the second, and that gain is counted. One that runs out of steps may have up to 50 meV left. The size correction (after Kumagai and Oba) uses a static permittivity of 12.5 to 12.9 by axis.", "Only the nearest neighbours are listed, so longer bonds may be left out.", "The remaining notes are on the crystal's structure and ground state.", "Without spin–orbit coupling, a narrow gap in r²SCAN+rVV10 of a compound of Sb, Te, Hg or Tl can be too wide as well as too narrow.", "With spin–orbit coupling a gap in r²SCAN+rVV10 is usually too narrow, so it needn't be nearer the real one than the gap without."], "structure": {"cell": {"a": 4.305, "c": 21.238}, "sites": [["Cd", "3a", 0, 0, 0], ["Ga", "3a", 0, 0, 0.4956], ["Sb", "3a", 0, 0, 0.8692], ["Se", "3a", 0, 0, 0.3799]], "relaxed_in": "r²SCAN+rVV10", "starting_structure": "a guess, made by putting other elements into a structure that a learned potential had relaxed, and scaling its cell"}, "values": {"host_band_gap_eV": 0.97, "stable_charges": [0, -1], "transition_levels": [{"charges": "0/-1", "above_valence_band_eV": 0.03, "below_conduction_band_eV": 0.94, "kind": "shallow acceptor"}], "formation_energy_with_fermi_level_at_valence_band_top_eV": {"0": 0.86, "-1": 0.89}, "formation_energy_with_fermi_level_in_mid_gap_eV": 0.4, "growth_for_these_energies": {"favours_the_defect": "most", "chemical_potentials_from_elements_at_0_K_eV": {"Sb": 0.0, "Se": -1.29}, "in_equilibrium_with": ["the phases into which the crystal would decompose, in its place", "solid CdSe from the Materials Project", "solid CdSb from the Materials Project"]}, "opposite_growth": {"chemical_potentials_from_elements_at_0_K_eV": {"Sb": -0.04, "Se": -0.97}, "in_equilibrium_with": ["the phases into which the crystal would decompose, in its place", "solid GaSb from the Materials Project", "solid GaSe from the Materials Project"], "adds_to_formation_energy_eV": 0.35}}, "ground_state": {"method": "r²SCAN+rVV10", "program": "our DFT code", "energy_above_hull_meV_per_atom": 13, "magnetic_order": "none"}, "notes_on_the_results": {"notes": ["Aligned by the mean electrostatic potential, HSE06's valence-band top lies 0.16 eV below r²SCAN+rVV10's, and its conduction-band bottom 0.22 eV above r²SCAN+rVV10's, whose gap is 0.59 eV with the supercell's settings. These values leave out spin–orbit coupling, which narrows the ground state's gap by 0.20 eV. Unless it is said below, a deep level stays put while those edges move, so its depth changes by that edge's shift.", "The level (0/−1) is shallow: no deeper state of its hole was found by a search that began in PBEsol, and a hydrogen-like model with a calculated band mass of 0.31 free-electron masses binds it by roughly 0.026 eV.", "At a charge of −1, it has 1 Ga at 2.54 Å and 3 Cd at 2.71 Å, where Se had 1 Ga at 2.46 Å and 3 Cd at 2.68 Å.", "These energies put the crystal 13 meV per atom above its competing phases of other formulas, which is within the functional's error, so it is taken as level with them, which narrows the chemical potentials' range or fixes them.", "With the Fermi level less than 0.08 eV below the conduction-band bottom its energy is below zero, so it would form until it had pushed the Fermi level back."], "on_the_method": {"known_error": "This sort of defect wasn't checked systematically, but donors' levels deeper than 0.1 eV were 0.4 eV from measured ones on average, and anion vacancies' 0.6 eV; formation energies were 0.5 eV off for Schottky and Frenkel pairs, nearly all in halides, and a like calculation of neutral oxygen vacancies was 0.8 eV off."}}, "run_times": {"this_property": ["Our DFT code, r²SCAN single point, 2 runs (4 atoms): 6 s (108 k-points) and 8 s (392 k-points) on 4 vCPUs (AMD EPYC).", "Our DFT code, r²SCAN single point with band energies, 4 runs (4 atoms, 196 k-points): from 7 s (bands at 21 k-points) to 24 s (bands at 150 k-points) on 4 vCPUs (AMD EPYC), summing to 47 s.", "Our DFT code, HSE06 single point with band energies (4 atoms, 196 k-points, bands at 3 k-points): 65 s on 16 vCPUs (AMD EPYC).", "Our DFT code, r²SCAN single point with band energies (4 atoms, 196 k-points, bands at 4 k-points): 8 s on 4 vCPUs (AMD EPYC).", "Our DFT code, r²SCAN DFPT Γ-point phonons, permittivity and Born charges with their ground state (4 atoms, 392 k-points, further k-points of its own for the field's response): 49 s on 16 vCPUs (AMD EPYC).", "pydefect, finite-size charge corrections, 7 runs: 2 s each on 4 vCPUs (AMD EPYC), summing to 14 s.", "Its runs, timed or not, include those on the perfect crystal, and any on an element, but not those behind its hull of competing phases."]}}